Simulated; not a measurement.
{"formula": "Zr4CuP", "space_group": "P4/mcc", "property": "optical response and colour of a metal", "method": {"name": "r²SCAN", "program": "dft", "known_error": "In our tests on 21 metals, its reflectance near 633 nm missed the measured one by 4 percentage points in the median, but by 19 to 28 in copper, TiN and AuAl₂, and in an earlier test by 38 in VN."}, "notes": ["The spectrum is that of independent particles, without local fields or spin–orbit coupling. The free electrons' damping isn't calculated, but taken as 0.1 eV. The transitions between bands are smeared by 0.1 eV, and their lifetimes, which would smooth peaks and dips, are left out.", "A reflectance is a flat surface's at normal incidence, and the colour is that of its mirror reflection in daylight. They and ε are means over polarisations. The film is free-standing and has that mean ε, and the sunlight is AM1.5G. The sphere is far smaller than the wavelength, and a value for a range is a mean over photon energy.", "The lowest plasmon is taken as the first energy at which ε₁ rises through zero with an ε₂ under 2, or under 5 if that zero is sharp. The strongest peak of energy loss can lie far higher. Over 8 eV ε₁ often grazes zero, so the plasmon can be many eV wide, and another zero could have counted. Its energy hasn't been tested against measurement."], "structure": {"cell": {"a": 6.499, "c": 5.356}, "sites": [["Zr", "8m", 0.1599, 0.3466, 0], ["Cu", "2a", 0, 0, 0.25], ["P", "2c", 0.5, 0.5, 0.25]], "relaxed_in": "r²SCAN", "starting_structure": "a calculated one from the Materials Project"}, "values": {"unscreened_plasma_energy_of_free_electrons_eV": 3.06, "least_unscreened_plasma_energy_over_polarisations_eV": 2.63, "polarisation_of_plasmon_and_onset": "along c", "lowest_plasmon_eV": 16.88, "interband_onset_eV": null, "reflectance_percent": {"450 nm": 51, "550 nm": 59, "633 nm": 59, "650 nm": 59}, "permittivity_at_633_nm": {"ε1": -2.7, "ε2": 23}, "interband_ε2": {"0.5 eV": 76, "0.75 eV": 66, "1 eV": 46, "1.25 eV": 34, "1.5 eV": 27, "2 eV": 23, "3 eV": 12, "5 eV": 8.1}, "plasmonic_quality_−ε1/ε2_at_633_nm": 0.12, "colour_CIELAB": {"L*": 81, "a*": -2, "b*": 7, "C*": 8}, "sunlight_absorbed_by_an_opaque_piece_percent": 39, "daylight_through_a_10_nm_film_percent": 22, "width_of_hyperbolic_range_eV": 0.0, "absorption_of_a_small_sphere_in_water_um2_per_um3": {"400 to 700 nm": 17, "700 to 1350 nm": 4.6}, "mean_interband_ε2_from_800_to_2500_nm": 48}, "ground_state": {"method": "r²SCAN", "program": "dft", "energy_above_hull_meV_per_atom": 65, "magnetic_order": "none"}, "notes_on_the_results": {"notes": ["The free electrons' plasma energy is 3.06 eV (2.6 across c and 3.8 along c). The plasmon is given for light polarised along c, where the crystal conducts best. That polarisation's ε₁ first rises through zero at 3.37 eV, but with an ε₂ of 10 that is too damped to count as a plasmon. The lowest zero that is sharp, or has little loss, is the plasmon at 16.88 eV.", "For light polarised along c, the ε₂ of the transitions between bands is already over 1 at 0.3 eV, the lowest energy that is looked at, so no onset is given. A clear window, in which it stays under 1 just above the plasmon, is looked for only where the plasmon lies under 5 eV.", "At 633 nm, by axis, ε is 1.6 + 24i across c and −11 + 20i along c. Depending on the polarisation, it reflects 56% across c and 66% along c, a contrast of 11 points by the unrounded values.", "The absorption of a small sphere of it in water has no strong, clear peak between 0.5 and 5 eV, but rises to 63 μm² per μm³ by 5 eV. The sphere's plasmon needs ε₁ near −3.5 and a small ε₂.", "From 1.35 eV to 2.03 eV, ε₁ is negative for one polarisation and positive for another, and that is the widest of several such stretches. But to count as hyperbolic it has to be larger in size than ε₂ in both, and no such range is 0.05 eV wide. Within that stretch it comes nearest at 1.68 eV, where ε is 3.1 + 24i across c and −16 + 24i along c."]}, "run_times": {"this_property": ["r²SCAN single point with independent-particle optics (12 atoms, 250 k-points, 106 empty bands): 26 min on 4 vCPUs (AMD EPYC)."]}}